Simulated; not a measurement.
{"formula": "Ba5InSe6", "space_group": "C2/m", "property": "band gap", "method": {"name": "HSE06, without phonons or spin–orbit coupling", "program": "dft", "known_error": "We have no test on such magnets, and in our tests on 44 magnetic insulators of 3d metals HSE06 missed the measured gap by 0.7 eV on average."}, "notes": ["Whether the gap is direct is judged in the zone of the magnetic cell, which is twice as large as the crystal's primitive cell and folds its bands.", "HSE06 with spin–orbit coupling isn't set up here for magnets.", "Spin–orbit coupling, which is left out, may change this gap.", "The remaining notes are on the crystal's structure and ground state.", "r²SCAN+rVV10 can choose the wrong magnetic order, or give one to a crystal that really has none."], "values": {"band_gap_eV": 0.59, "gap_type": "indirect", "least_direct_gap_eV": 0.64, "band_gap_with_spin_orbit_eV": null, "sizes_of_the_largest_moments_within_atomic_spheres_μB": {"In": 0.29}}, "structure": {"cell": {"a": 7.974, "b": 13.807, "c": 7.969, "beta": 109.51}, "sites": [["Ba", "2a", 0, 0, 0], ["Ba", "4g", 0, 0.3332, 0], ["Ba", "4h", 0, 0.1665, 0.5], ["In", "2d", 0, 0.5, 0.5], ["Se", "4i", 0.2606, 0, 0.7427], ["Se", "8j", 0.2411, 0.3397, 0.7425]], "relaxed_in": "r²SCAN+rVV10", "starting_structure": "a calculated one from the Alexandria database"}, "ground_state": {"method": "r²SCAN+rVV10", "program": "dft", "energy_above_hull_meV_per_atom": 99, "band_gap_eV": 0.28, "magnetic_order": "antiferromagnetic"}, "run_times": {"this_property": ["HSE06 single point with band energies, 4 runs (24 atoms, 12 k-points, spin-polarised): from 1.9 min (bands at 7 k-points) to 4.1 min (bands at 12 k-points) on 32 vCPUs (Intel Xeon), summing to 10 min."]}}